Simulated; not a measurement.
{"formula": "GaAlN2", "space_group": "Pmc2_1", "property": "point defect", "of": {"defect": "O on N's site", "site": ["N", "2b", 0.5, 0.3404, 0.8712]}, "method": {"name": "HSE06 supercell at one k-point, with the atoms held where r²SCAN left them after a search in PBEsol, and corrected for its size", "program": "VASP 6.6.1, with our DFT code for the band gap and the permittivities, and pydefect 0.10.1 for the correction", "known_error": "Twenty donors' levels were 0.13 eV from measured ones on average, but the eight deeper than 0.1 eV were 0.3 off and the worst 1.2."}, "notes": ["Only the nearest neighbours are listed, so longer bonds may be left out.", "The remaining notes are on the crystal's structure and ground state.", "The gap in r²SCAN is typically 20 to 30% too narrow, by our tests."], "caution": "Some of these results are doubtful; see the notes after them.", "values": {"host_band_gap_eV": 4.38, "stable_charges": null, "transition_levels": [{"charges": "+1/-1", "above_valence_band_eV": null, "below_conduction_band_eV": null}]}, "structure": {"cell": {"a": 3.145, "b": 5.438, "c": 5.093}, "sites": [["Ga", "2a", 0, 0.1683, 0], ["Al", "2b", 0.5, 0.3342, 0.4995], ["N", "2a", 0, 0.1734, 0.385], ["N", "2b", 0.5, 0.3404, 0.8712]], "relaxed_in": "r²SCAN", "starting_structure": "an ordered model of a disordered alloy, made by putting other elements into a structure from the Materials Project or the Crystallography Open Database and relaxing it with the learned potential PET-OMat"}, "ground_state": {"method": "r²SCAN", "program": "our DFT code", "energy_above_hull_meV_per_atom": 3, "magnetic_order": "none"}, "notes_on_the_results": {"notes": ["Charges from +1 to −1 were calculated, in a supercell of 64 atoms whose images lie 9.8 Å apart. There, at one mean-value k-point, away from Γ, VASP relaxed ten defect structures with PBEsol, and then, with r²SCAN, the best at each charge that the defect held. A relaxation stops, often at its first step in the second functional, once it is predicted to gain under 4 meV more in the first or 8 meV in the second, and that gain is counted. One that runs out of steps may have up to 50 meV left. The size correction (after Kumagai and Oba) uses a static permittivity of 8.6 to 9.7 by axis. Of two sites it is on the one that is lowest at a charge of +1, by 0.08 eV in PBEsol. Its other charges were started only there, and on another site its levels may differ.", "VASP then ran HSE06 on four of the defect's structures and on the perfect cell, with the atoms held. Those are the states that were stable in r²SCAN or might become so, and the hybrid hasn't tested any other charge. The valence-band top is the perfect cell's highest level, moved by r²SCAN's step from its k-point to the true top, and the gap of 4.4 eV is HSE06's by our DFT code.", "As the Fermi level rises through the gap, the defect's charge seems to go from +1 to −1. (+1/−1) isn't settled: at a charge of 0, the study in r²SCAN, with self-interaction taken out, traps its electron, and the hybrid binds it less than that study does, and by under 0.6 eV if at all, on a structure from that study. Whatever that state's energy, the charges +1 and −1 cross 4.24 eV above the valence-band top and 0.14 eV below the conduction-band bottom, so the donor level is at least that deep. The charge of −1 may not be stable at all, since the state at a charge of 0 may lie lower.", "Counting from the valence-band top, the study from r²SCAN's energies, in the same gap, has (+1/0) at 4.05 eV. That study's energy at a charge of 0 isn't plain r²SCAN's, whose self-interaction tends to spread a carrier. The trapped electron's energy is taken from its orbital, as calculated in the same structure without that carrier. Not all of that study's levels are settled.", "At a charge of +1, it has 2 Al at 1.92 Å and 2 Ga at 2.05 Å, where N had 2 Al at 1.89 Å and 2 Ga at 1.94 Å. At a charge of −1, it has 2 Al at 1.74 Å, where N had 2 Al at 1.89 Å and 2 Ga at 1.94 Å (of which 2 Ga are now 2.24 to 2.38 Å away), and lies 0.6 Å off the site.", "With self-interaction taken out, the study in r²SCAN traps an electron 0.33 eV from the conduction-band bottom, at a charge of 0. Methods can differ by half an eV or more on such a carrier, even on one structure.", "These further numbers aren't settled. A state at a charge of 0 isn't counted, since a carrier is bound less than in r²SCAN with its self-interaction taken out. If it is counted, then by HSE06's own states, at +1, 0 and −1, (+1/0) lies 0.02 eV inside the conduction band.", "No starting structure put a second electron into the first one's distortion, so a state with two may lie lower than any here, which would deepen its level or add one.", "HSE06 often makes so wide a gap too narrow, by a few tenths of an eV or, in the widest, by over 2 eV, so levels may lie further from one edge or both than is given, and one just inside the true gap may be missed."]}, "run_times": {"this_property": ["Our DFT code, r²SCAN single point (8 atoms, 108 k-points): 5 s on 4 vCPUs (AMD EPYC).", "Our DFT code, HSE06 single point (8 atoms, 72 k-points): 9 s on 16 vCPUs (AMD EPYC).", "Our DFT code, r²SCAN single point with band energies (8 atoms, 250 k-points, bands at 4 k-points): 7 s on 4 vCPUs (AMD EPYC).", "Our DFT code, r²SCAN DFPT Γ-point phonons, permittivity and Born charges with their ground state (8 atoms, 108 k-points, further k-points of its own for the field's response): 10 s on 16 vCPUs (AMD EPYC).", "pydefect, finite-size charge corrections, 14 runs: 2 to 3 s each on 4 vCPUs (AMD EPYC), summing to 38 s.", "Its runs, timed or not, include those on the perfect crystal, and the semilocal search for the defect's structures."]}}